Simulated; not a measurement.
{"formula": "NiAuGa2Te4", "space_group": "I-4", "property": "orbital make-up of the electronic states", "method": {"name": "r²SCAN+rVV10, with Löwdin's projections of the states", "program": "our DFT code", "known_error": "In our tests on 61 crystals, our DFT code and VASP agreed within 0.05 eV on a centre and 1 point on a share nine times in ten, but another choice of orbitals often changes a share by 10 to 60% of itself, and typically moves a centre by 0.1 eV, or by 0.3 for an early metal's d and 0.7 for a metal's p."}, "notes": ["Our DFT code projects the states on free atoms' orbitals, made orthogonal by Löwdin's method, and our own script averages over energy, so counts and shares are approximate.", "A shell's centre is the mean energy of the middle 80% of its filled states, over all its element's atoms, and its marks are the means around their 10% and 90% points. Its count includes its share of the bonds, so a formally empty shell has one too.", "Energies are from the Fermi level, and states are counted down to −12 eV, or −17 for Ga 4s, Ga 4p, Te 5s and Te 5p. A shell may have gaps between its marks, so its centre is a mean and needn't be a level. Weight in a distant band can pull a mark far out, and the centre too.", "Densities of states are of both spins, and are converged to about 5%, except beside narrow peaks and in dips. Those at the Fermi level are averaged over about 0.1 eV, so beside a steep edge they take in its tail.", "The rest of the states lies in shells that aren't named, such as most elements' outer s, or in no orbital, as between the atoms. Most metals' empty p shells aren't projected on, so their neighbours' counts and shares take in part of that weight.", "These states are calculated without spin–orbit coupling, which would split Au 5d and Te 5p.", "The remaining notes are on the crystal's structure and ground state.", "r²SCAN+rVV10 can give a metal moments that are too large, or that the real one lacks, and can choose the wrong order."], "values": {"filled_shells": {"Ni 3d": {"electrons_per_atom": 8.9, "centre_eV": -1.76, "lower_mark_eV": -3.5, "upper_mark_eV": -0.6}, "Au 5d": {"electrons_per_atom": 9.7, "centre_eV": -4.31, "lower_mark_eV": -5.3, "upper_mark_eV": -2.1}, "Ga 4s": {"electrons_per_atom": 1.2, "centre_eV": -7.46, "lower_mark_eV": -12.7, "upper_mark_eV": -2.9}, "Ga 4p": {"electrons_per_atom": 1.9, "centre_eV": null, "lower_mark_eV": null, "upper_mark_eV": -1.7}, "Te 5s": {"electrons_per_atom": 1.7, "centre_eV": -12.15, "lower_mark_eV": -13.0, "upper_mark_eV": -7.8}, "Te 5p": {"electrons_per_atom": 4.3, "centre_eV": -3.74, "lower_mark_eV": -6.4, "upper_mark_eV": -1.2}}, "states_at_the_fermi_level_per_eV_per_atom": 0.21, "mean_states_per_eV_per_atom_in_ranges_from_the_fermi_level": {"−1.5 to 0 eV": 0.6, "−0.3 to 0 eV": 0.19, "0 to 0.3 eV": 0.36, "0 to 1.5 eV": 0.23}, "shares_at_the_fermi_level_percent": {"Ni 3d": 51, "Te 5p": 31, "Au 5d": 4, "Ga 4p": 3, "Ga 4s": 3, "Te 5s": 2, "the rest": 6}, "states_at_the_fermi_level_per_eV_per_atom_of_its_element": {"Ni 3d": 0.85, "Au 5d": 0.058, "Ga 4s": 0.025, "Ga 4p": 0.027, "Te 5s": 0.01, "Te 5p": 0.13}}, "structure": {"cell": {"a": 6.142, "c": 11.793}, "sites": [["Ni", "2a", 0, 0, 0], ["Au", "2c", 0, 0.5, 0.25], ["Ga", "2b", 0, 0, 0.5], ["Ga", "2d", 0, 0.5, 0.75], ["Te", "8g", 0.2355, 0.2443, 0.8824]], "relaxed_in": "r²SCAN+rVV10", "starting_structure": "a calculated one from the Open Quantum Materials Database"}, "ground_state": {"method": "r²SCAN+rVV10", "program": "our DFT code", "energy_above_hull_meV_per_atom": 90, "magnetic_order": "antiferromagnetic"}, "notes_on_the_results": {"notes": ["Part of Ga 4p lies far down, among the s bands, which pull its lower mark down to −12.3 eV, and can pull its centre too, which comes out at −5.40 eV, so neither is given as a value.", "Within 1.5 eV of the Fermi level the density of states, per eV and atom and averaged over about 0.1 eV, is highest (0.96) at −0.90 eV. It stays above half of that from −2.33 to −0.38 eV, which reaches beyond those 1.5 eV. Within 1.5 eV of the Fermi level it is lowest (0.002) at +0.60 eV."]}, "run_times": {"this_property": ["Our DFT code, r²SCAN+rVV10 single point with density of states (16 atoms, 100 k-points, 800-point k-mesh for the density of states, spin-polarised): 6.6 min on 16 vCPUs (Intel Xeon)."]}}